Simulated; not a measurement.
{"formula": "CoSn6Sb", "space_group": "C2/m", "property": "electric field gradients and quadrupole couplings", "method": {"name": "r²SCAN", "program": "dft", "known_error": "In our tests on 74 crystals, 83 quadrupole couplings of various elements lay typically 10% from the measured ones, and within 25% four times in five, though small ones can be far off."}, "notes": ["The gradients are for atoms at rest. Vzz is the tensor's principal value of largest size. A coupling is the size of eQVzz/h, for the isotope's tabulated quadrupole moment Q (Stone, IAEA, INDC(NDS)-0833, 2021). A site's number counts its element's sites in the structure's order.", "Spin–orbit coupling is left out, which can move the gradients at and beside Sn and Sb. In our tests it moved some heavy elements' by next to nothing, and Bi's in Bi₂Se₃ by over half.", "The remaining notes are on the crystal's structure and ground state.", "r²SCAN puts the magnetic metals Cr, Fe and Co too low in energy beside many of their compounds, so one that has been made can seem unstable, most of all where that element is among its competing phases. r²SCAN puts grey tin, the reference for Sn, about 0.1 eV per atom too far below white tin, the metal (against the real difference in Mehl et al., arXiv:2010.07168). So a metal's formation energy can be about 0.1 eV too high for each Sn atom, as our fit to measured intermetallics also finds, with a wide scatter. That changes its energy above the hull only where elemental Sn is a competing phase."], "caution": "Some of these results are doubtful; see the notes after them.", "structure": {"cell": {"a": 13.833, "b": 9.423, "c": 9.63, "beta": 134.6}, "sites": [["Co", "4e", 0.25, 0.25, 0], ["Sn", "4i", 0.1085, 0, 0.2378], ["Sn", "4i", 0.2028, 0, 0.043], ["Sn", "8j", 0.0346, 0.3418, 0.8848], ["Sn", "8j", 0.1447, 0.1588, 0.6762], ["Sb", "4f", 0.25, 0.25, 0.5]], "relaxed_in": "r²SCAN", "starting_structure": "a calculated one from the Alexandria database"}, "values": {"sites": {"Co": {"Vzz_1e21_V_per_m2": -1.88, "asymmetry": 0.98, "isotope": "59Co", "quadrupole_coupling_size_MHz": 19.1, "highest_NQR_line_MHz": 3.67}, "Sn1": {"Vzz_1e21_V_per_m2": -19.4, "asymmetry": 0.53}, "Sn2": {"Vzz_1e21_V_per_m2": 25.0, "asymmetry": 0.89}, "Sn3": {"Vzz_1e21_V_per_m2": -20.4, "asymmetry": 0.9}, "Sn4": {"Vzz_1e21_V_per_m2": -19.7, "asymmetry": 0.91}, "Sb": {"Vzz_1e21_V_per_m2": 9.36, "asymmetry": 0.7, "Vzz_axis": "at 35° to its shortest bond (to Sn)", "isotope": "121Sb", "quadrupole_coupling_size_MHz": 123, "highest_NQR_line_MHz": 34.2}}}, "ground_state": {"method": "r²SCAN", "program": "dft", "energy_above_hull_meV_per_atom": 158, "magnetic_order": "none"}, "notes_on_the_results": {"notes": ["By Löwdin's projections, Sb's p orbital along the axis of Vzz holds 1.05 electrons, and the two across it 1.16 each on average. These counts move charge from anions to cations, so they compare only between sites with like neighbours, and to about 0.03 electron. In our tests an imbalance of under 0.2 electron followed the gradient poorly.", "At Co, Sn1, Sn2, Sn3 and Sn4, a coarser mesh of k-points may change the gradient by up to a quarter, or by 0.04 × 10²¹ V/m² where it is small.", "Where the asymmetry is near 1, Vzz's sign and axis say little."]}, "run_times": {"this_property": ["r²SCAN single point with electric field gradients, 2 runs (16 atoms): 21 s (6×6×6 k-mesh) and 48 s (500 k-points) on 16 vCPUs (Intel Xeon).", "r²SCAN single point (16 atoms, 6×6×6 k-mesh): 47 s on 16 vCPUs (Intel Xeon).", "Together these used 31 vCPU-minutes."]}}